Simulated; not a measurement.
{"formula": "Si3N4", "space_group": "P6_3/m", "property": "a dopant's or impurity's charge states, levels and formation energy", "of": {"defect": "Bi on Si's site"}, "series": ["Guests on Si's site in Si3N4 (P6_3/m)", "Bi on Si's site in different crystals"], "results": {"r²SCAN": {"method": {"name": "r²SCAN supercell at one k-point, searched from several starting structures in PBEsol, corrected for its size, and set against HSE06's band edges, with the energies of the states that are stable or nearly so from a larger supercell of 168 atoms", "program": "VASP 6.6.1 for the supercells and the alignment of the band edges, and our DFT code for the host's permittivities, gap in HSE06 and competing phases, with our own scripts for the search, the relaxations and the size correction", "known_error": "As it's run here, 16 levels of single donors were 0.12 eV from measured ones on average, or 39% of their mean depth. It gave no value for 4 more, which may be the harder ones. The tests of the method as it's run here weren't blind: the calculation, and our rules for which values count, were refined after results on those cases had been seen, though nothing was fitted to them. With earlier builds and no larger supercell, a blind test missed our pass mark on 20 donors, whose depths were 0.15 eV from measured ones on average (75% of the mean depth). Formation energies were checked only for 8 interstitial 3d metals in Si, and were 0.43 eV (16%) from measured ones on average, and mostly too low.", "formation_energies": "They are VASP's, all lowered by 0.05 eV, which is our DFT code's difference from it on single points at a charge of −1, each with its own elements. That is because VASP's PAW files here are lighter. At a charge of +1 the shifted energy still lies about 0.14 eV above our DFT code's."}, "values": {"host_band_gap_in_HSE06_eV": 5.77, "stable_charges": [1, 0, -1, -2, -3], "transition_levels": [{"charges": "+1/0", "above_valence_band_eV": 1.87, "below_conduction_band_eV": 3.9}, {"charges": "0/-1", "above_valence_band_eV": 1.92, "below_conduction_band_eV": 3.85}, {"charges": "-1/-2", "above_valence_band_eV": 4.85, "below_conduction_band_eV": 0.92}, {"charges": "-2/-3", "above_valence_band_eV": 5.25, "below_conduction_band_eV": 0.52}], "formation_energy_with_fermi_level_at_valence_band_top_eV": {"+1": 5.03, "0": 6.9, "-1": 8.81, "-2": 13.66, "-3": 18.91, "-4": 24.97, "-5": 30.9}, "formation_energy_with_fermi_level_in_mid_gap_eV": 5.93, "growth_for_these_energies": {"favours_the_defect": "most", "chemical_potentials_from_elements_at_0_K_eV": {"Bi": 0.0, "Si": -1.6}, "in_equilibrium_with": ["elemental Bi", "N₂ gas at 1000 K and 1 bar"]}, "unpaired_electrons": {"+1": 0, "0": 1, "-1": 0, "-2": 1, "-3": 0}, "capture_of_a_carrier": {"charge_before": 0, "captures": "electron", "zero_phonon_line_eV": 3.85, "relaxation_energy_eV": 0.92, "mean_phonon_energy_meV": 96, "huang_rhys_factor": 9.6, "classical_barrier_to_nonradiative_capture_eV": 2.34, "emission_peak_if_radiative_eV": 2.93, "emission_width_at_300_K_eV": 0.72}}, "bader_charges": {"method": "Bader's partition of r²SCAN's density in our DFT code, on VASP's structures and spins, in units of e. They are usually much smaller than formal charges.", "by_the_cell's_charge": {"+1": {"guest": 2.18, "atom_that_it_replaces": 3.22, "nearest_neighbours": [{"element": "N", "count": 4, "mean_charge": -2.0, "in_the_perfect_crystal": -2.41}]}, "0": {"guest": 1.62, "atom_that_it_replaces": 3.22, "nearest_neighbours": [{"element": "N", "count": 4, "mean_charge": -2.21, "in_the_perfect_crystal": -2.41}]}, "−1": {"guest": 1.61, "atom_that_it_replaces": 3.22, "nearest_neighbours": [{"element": "N", "count": 4, "mean_charge": -2.21, "in_the_perfect_crystal": -2.41}]}, "−2": {"guest": 1.09, "atom_that_it_replaces": 3.22, "nearest_neighbours": [{"element": "N", "count": 4, "mean_charge": -2.25, "in_the_perfect_crystal": -2.41}]}, "−3": {"guest": 0.6, "atom_that_it_replaces": 3.22, "nearest_neighbours": [{"element": "N", "count": 3, "mean_charge": -2.27, "in_the_perfect_crystal": -2.41}]}}}, "second_code": {"method": "Our DFT code repeated the stable states in r²SCAN as single points on VASP's structures and spins, with its own PAW files and its own energies of the elements. It then searched each for a lower electronic state, with the spin free and the atoms held. The structures, the band edges, any change in a larger supercell and any hydrogen-like estimate are taken from the first calculation, so those aren't checked.", "levels_above_valence_band": {"(+1/0)": {"VASP_eV": 1.87, "dft_eV": 2.04, "difference_as_percent_of_the_gap": 3.0}, "(0/−1)": {"VASP_eV": 1.92, "dft_eV": 1.89, "difference_as_percent_of_the_gap": -0.6}, "(−1/−2)": {"VASP_eV": 4.85, "dft_eV": 4.86, "difference_as_percent_of_the_gap": 0.2}, "(−2/−3)": {"VASP_eV": 5.25, "dft_eV": 5.22, "difference_as_percent_of_the_gap": -0.4}}, "formation_energy_from_the_elements_in_mid_gap": {"VASP_eV": 7.58, "dft_eV": 7.53, "difference_as_percent": -0.6}, "search_by_charge": {"+1": "It found no state more than 0.05 eV lower.", "0": "It found no state more than 0.05 eV lower.", "−1": "It found no state more than 0.05 eV lower.", "−2": "It found no state more than 0.05 eV lower.", "−3": "It found no state more than 0.05 eV lower."}}, "g0w0": {"method": "Our DFT code ran G₀W₀ from r²SCAN, without spin–orbit coupling, on the host's own cell, with a k-mesh of 5×2×2, and on the defect's closed shells, with the supercell's 84 sites and one k-point. A closed shell's quasiparticle gives the level with the atoms held, and our own code corrects that for the cell's size, taking its charge as a point. VASP's energy of the relaxation that follows is added where an electron leaves, and subtracted where one arrives. A level that takes several electrons at once is the mean of its steps. These levels weren't converged in the cell's size or checked against measurements, and a d or f level can depend strongly on the functional from which G₀W₀ starts.", "host's_gap_eV": 6.63, "levels": {"(+1/0)": {"r²SCAN's_level_as_percent_of_HSE06's_gap": 32, "G₀W₀'s_level_above_its_valence_band_eV": 2.14, "as_percent_of_its_gap": 32, "steps": [{"from_charge": 1, "to_charge": 0, "G₀W₀'s_level_with_the_atoms_held_eV": 3.14, "r²SCAN's_relaxation_energy_eV": 1.07, "change_in_a_larger_supercell_eV": 0.06}]}, "(0/−1)": {"r²SCAN's_level_as_percent_of_HSE06's_gap": 33, "G₀W₀'s_level_above_its_valence_band_eV": 2.11, "as_percent_of_its_gap": 32, "steps": [{"from_charge": -1, "to_charge": 0, "G₀W₀'s_level_with_the_atoms_held_eV": 1.34, "r²SCAN's_relaxation_energy_eV": 0.77}]}, "(−1/−2)": {"r²SCAN's_level_as_percent_of_HSE06's_gap": 84, "G₀W₀'s_level_above_its_valence_band_eV": 5.19, "as_percent_of_its_gap": 78, "steps": [{"from_charge": -1, "to_charge": -2, "G₀W₀'s_level_with_the_atoms_held_eV": 6.12, "r²SCAN's_relaxation_energy_eV": 0.9, "change_in_a_larger_supercell_eV": -0.03}]}, "(−2/−3)": {"r²SCAN's_level_as_percent_of_HSE06's_gap": 91, "G₀W₀'s_level_above_its_valence_band_eV": 5.51, "as_percent_of_its_gap": 83, "steps": [{"from_charge": -3, "to_charge": -2, "G₀W₀'s_level_with_the_atoms_held_eV": 4.11, "r²SCAN's_relaxation_energy_eV": 1.24, "change_in_a_larger_supercell_eV": 0.15}]}}}}, "HSE06": {"method": {"name": "HSE06 supercell at one k-point, with the atoms relaxed from where r²SCAN left them after a search in PBEsol, and corrected for its size, with r²SCAN's changes of energy in a larger supercell of 168 atoms", "program": "Our DFT code, after the semilocal runs in VASP 6.6.1, with our own scripts for the search, the relaxations and the size correction", "known_error": "As it's run here, 19 levels of single donors were 0.10 eV from measured ones on average, or 32% of their mean depth. It gave no value for 1 more, which may be the harder ones. The tests of the method as it's run here weren't blind: the calculation, and our rules for which values count, were refined after results on those cases had been seen, though nothing was fitted to them. With an earlier build of VASP, no larger supercell and the atoms held, a blind test missed our pass mark on 20 donors, whose depths were 0.13 eV from measured ones on average (59% of the mean depth)."}, "values": {"host_band_gap_eV": 5.77, "stable_charges": [1, -1, -2, -3], "transition_levels": [{"charges": "+1/-1", "above_valence_band_eV": 1.99, "below_conduction_band_eV": 3.78}, {"charges": "-1/-2", "above_valence_band_eV": 4.85, "below_conduction_band_eV": 0.91}, {"charges": "-2/-3", "above_valence_band_eV": 5.07, "below_conduction_band_eV": 0.7}]}}, "DD-RSH-CAM": {"method": {"name": "DD-RSH-CAM supercell at one k-point, with the atoms relaxed from where r²SCAN left them after a search in PBEsol, and corrected for its size, with r²SCAN's changes of energy in a larger supercell of 168 atoms", "program": "Our DFT code, after the semilocal runs in VASP 6.6.1, with our own scripts for the search, the relaxations and the size correction", "known_error": "As it's run here, 20 levels of single donors were 0.15 eV from measured ones on average, or 50% of their mean depth, and mostly too deep. The tests of the method as it's run here weren't blind: the calculation, and our rules for which values count, were refined after results on those cases had been seen, though nothing was fitted to them. With an earlier build of VASP, no larger supercell and the atoms held, a blind test missed our pass mark on 17 donors, whose depths were 0.19 eV from measured ones on average (79% of the mean depth)."}, "values": {"host_band_gap_eV": 6.87, "stable_charges": [1, -1, -2, -3, -5], "further_charges_may_be_stable": true, "transition_levels": [{"charges": "+1/-1", "above_valence_band_eV": 2.77, "below_conduction_band_eV": 4.1}, {"charges": "-1/-2", "above_valence_band_eV": 5.57, "below_conduction_band_eV": 1.3}, {"charges": "-2/-3", "above_valence_band_eV": 5.84, "below_conduction_band_eV": 1.04}, {"charges": "-3/-5", "above_valence_band_eV": 6.6, "below_conduction_band_eV": 0.27}]}}}, "agreement": "The functionals r²SCAN, HSE06 and DD-RSH-CAM agree that this defect can turn positive (a donor level) or negative (an acceptor level), but not on its charges: in r²SCAN it is stable at a charge of +1, 0, −1, −2 and −3; in HSE06 at +1, −1, −2 and −3; in DD-RSH-CAM at +1, −1, −2, −3 and −5. A level counts here however deep it is, and needn't dope the crystal. Further charges may be stable in DD-RSH-CAM. Of the levels that can be compared, (−2/−3) differs most: r²SCAN, HSE06 and DD-RSH-CAM put it 91%, 88% and 85% of the way up their gaps, and differ by 6% of the gap. These results aren't independent: the hybrids start from r²SCAN's structures and spins, or from each other's, and try no other charge, and r²SCAN takes HSE06's band edges.", "formation_energy_from_the_elements_in_mid_gap": {"about": "The guest comes from its element at 0 K, and any atom that it replaces returns to its own, so no compound limits their chemical potentials. The Fermi level is in the middle of HSE06's gap, and each method has its own lowest charge there. The elements have r²SCAN's structures and magnetic orders in each method, but for weak moments and moves worth under 0.05 eV, and any change that r²SCAN found in a larger supercell is added in each. Unless it's noted otherwise, the r²SCAN and rev-vdW-DF2 values are VASP's, shifted by our DFT code's difference from it on single points in r²SCAN. The HSE06 value comes from the same code and supercells as its levels, with no dispersion forces. The rev-vdW-DF2 value comes from single points in VASP on r²SCAN's structures and spins, at each charge within 0.5 eV of the lowest in r²SCAN. HSE06's and rev-vdW-DF2's formation energies haven't been checked against measurements.", "r²SCAN": {"program": "VASP, shifted towards our DFT code", "charge": -1, "energy_eV": 7.53}, "HSE06": {"program": "our DFT code", "charge": -1, "energy_eV": 7.61, "by_charge_with_fermi_level_at_valence_band_top_eV": {"+1": 6.51, "−1": 10.49, "−2": 15.34, "−3": 20.42}}, "rev-vdW-DF2": {"program": "VASP, shifted towards our DFT code", "charge": -1, "energy_eV": 7.04}, "agreement": {"on_the_sign": "they agree", "spread_eV": 0.57, "spread_as_percent_of_the_mean_size": 8}}, "explaining_quantities": {"about": "These are for the first supercell, and the charges that came out stable, except those whose energy is only an estimate. Each functional relaxes from the last one's structure, and stops once it's predicted to gain under 8 meV more (16 in r²SCAN, after its first step), so distances may be a few hundredths of an Å off its own minimum, or still the last one's. One k-point can split bonds that should be equal, by as much as 6% for a soft centre in a narrow gap, and so a splitting of that size doesn't show a real distortion. A guest's move off its site may be false too. Orbitals are Kohn–Sham ones at the supercell's one k-point, which misses the band edges, and count from that functional's own valence-band top with no correction for the cell's charge, so they aren't transition levels. The nearest atoms needn't all be bonded.", "host_band_edges_on_r²SCAN's_structure_with_the_mean_potentials_aligned": {"r²SCAN": {"valence_band_top_eV": 0.0, "conduction_band_bottom_eV": 4.98}, "HSE06": {"valence_band_top_eV": -0.69, "conduction_band_bottom_eV": 5.08}}, "host_static_permittivity_in_r²SCAN_principal_values": [7.8, 7.8, 7.8], "r²SCAN": {"moments_and_shares": "within VASP's atomic spheres", "nearest_atoms_of_the_replaced_atom_Å": {"N": [1.73, 1.73, 1.74, 1.74]}, "by_charge": {"+1": {"no_atom_moved_in_this_functional": true, "nearest_atoms_Å": {"N": [2.03, 2.03, 2.03, 2.05]}, "guest_off_its_site_Å": 0.15, "largest_move_of_a_host_atom_Å": 0.35, "the_cell's_moment_μB": 0, "highest_filled_orbital": {"eV": -0.35, "percent_on_the_guest": 0}, "lowest_empty_orbital": {"eV": 1.84, "percent_on_the_guest": 30}}, "0": {"nearest_atoms_Å": {"N": [2.15, 2.2, 2.2, 2.54]}, "guest_off_its_site_Å": 1.89, "largest_move_of_a_host_atom_Å": 0.3, "the_cell's_moment_μB": 1, "moment_on_the_guest_μB": 0.0, "highest_filled_orbital": {"eV": -0.01, "percent_on_the_guest": 2}, "lowest_empty_orbital": {"eV": 1.39, "percent_on_the_guest": 0}}, "-1": {"nearest_atoms_Å": {"N": [2.15, 2.19, 2.19, 2.54]}, "guest_off_its_site_Å": 1.86, "largest_move_of_a_host_atom_Å": 0.31, "the_cell's_moment_μB": 0, "highest_filled_orbital": {"eV": 0.9, "percent_on_the_guest": 0}, "lowest_empty_orbital": {"eV": 4.12, "percent_on_the_guest": 61}}, "-2": {"nearest_atoms_Å": {"N": [2.19, 2.4, 2.43, 2.55]}, "guest_off_its_site_Å": 2.03, "largest_move_of_a_host_atom_Å": 0.29, "the_cell's_moment_μB": 1, "moment_on_the_guest_μB": 0.44, "highest_filled_orbital": {"eV": 3.03, "percent_on_the_guest": 63}, "lowest_empty_orbital": {"eV": 4.14, "percent_on_the_guest": 64}}, "-3": {"nearest_atoms_Å": {"N": [2.23, 2.36, 2.56], "Si": [2.85]}, "guest_off_its_site_Å": 2.09, "largest_move_of_a_host_atom_Å": 0.78, "the_cell's_moment_μB": 0, "highest_filled_orbital": {"eV": 2.57, "percent_on_the_guest": 63}, "lowest_empty_orbital": {"eV": 4.66, "percent_on_the_guest": 59}}}}, "HSE06": {"moments_and_shares": "Hirshfeld's and Voronoi's, in our DFT code", "nearest_atoms_of_the_replaced_atom_Å": {"N": [1.73, 1.73, 1.74, 1.74]}, "by_charge": {"+1": {"nearest_atoms_Å": {"N": [2.0, 2.0, 2.0, 2.03]}, "guest_off_its_site_Å": 0.12, "largest_move_of_a_host_atom_Å": 0.31, "the_cell's_moment_μB": 0, "highest_filled_orbital": {"eV": -0.38, "percent_on_the_guest": 0}, "lowest_empty_orbital": {"eV": 3.09, "percent_on_the_guest": 27}}, "-1": {"nearest_atoms_Å": {"N": [2.13, 2.17, 2.17, 2.54]}, "guest_off_its_site_Å": 1.84, "largest_move_of_a_host_atom_Å": 0.29, "the_cell's_moment_μB": 0, "highest_filled_orbital": {"eV": 0.87, "percent_on_the_guest": 0}, "lowest_empty_orbital": {"eV": 5.1, "percent_on_the_guest": 36}}, "-2": {"nearest_atoms_Å": {"N": [2.17, 2.38, 2.41, 2.54]}, "guest_off_its_site_Å": 2.01, "largest_move_of_a_host_atom_Å": 0.28, "the_cell's_moment_μB": 1, "moment_on_the_guest_μB": 0.48, "highest_filled_orbital": {"eV": 3.42, "percent_on_the_guest": 43}, "lowest_empty_orbital": {"eV": 5.0, "percent_on_the_guest": 41}}, "-3": {"nearest_atoms_Å": {"N": [2.21, 2.32, 2.56], "Si": [2.86]}, "guest_off_its_site_Å": 2.07, "largest_move_of_a_host_atom_Å": 0.78, "the_cell's_moment_μB": 0, "highest_filled_orbital": {"eV": 2.86, "percent_on_the_guest": 45}, "lowest_empty_orbital": {"eV": 5.57, "percent_on_the_guest": 32}}}}, "DD-RSH-CAM": {"moments_and_shares": "Hirshfeld's and Voronoi's, in our DFT code", "nearest_atoms_of_the_replaced_atom_Å": {"N": [1.73, 1.74, 1.74, 1.74]}, "by_charge": {"+1": {"nearest_atoms_Å": {"N": [2.0, 2.0, 2.0, 2.02]}, "guest_off_its_site_Å": 0.11, "largest_move_of_a_host_atom_Å": 0.3, "the_cell's_moment_μB": 0, "highest_filled_orbital": {"eV": -0.4, "percent_on_the_guest": 0}, "lowest_empty_orbital": {"eV": 4.34, "percent_on_the_guest": 27}}, "-1": {"nearest_atoms_Å": {"N": [2.12, 2.16, 2.16, 2.54]}, "guest_off_its_site_Å": 1.81, "largest_move_of_a_host_atom_Å": 0.3, "the_cell's_moment_μB": 0, "highest_filled_orbital": {"eV": 0.9, "percent_on_the_guest": 0}, "lowest_empty_orbital": {"eV": 6.2, "percent_on_the_guest": 36}}, "-2": {"nearest_atoms_Å": {"N": [2.15, 2.37, 2.4, 2.54]}, "guest_off_its_site_Å": 1.99, "largest_move_of_a_host_atom_Å": 0.29, "the_cell's_moment_μB": 1, "moment_on_the_guest_μB": 0.48, "highest_filled_orbital": {"eV": 3.69, "percent_on_the_guest": 44}, "lowest_empty_orbital": {"eV": 6.13, "percent_on_the_guest": 40}}, "-3": {"nearest_atoms_Å": {"N": [2.2, 2.32, 2.56], "Si": [2.89]}, "guest_off_its_site_Å": 2.06, "largest_move_of_a_host_atom_Å": 0.79, "the_cell's_moment_μB": 0, "highest_filled_orbital": {"eV": 3.16, "percent_on_the_guest": 46}, "lowest_empty_orbital": {"eV": 6.69, "percent_on_the_guest": 32}}, "-5": {"nearest_atoms_Å": {"N": [2.27, 2.67], "Si": [2.63, 2.71]}, "guest_off_its_site_Å": 2.15, "largest_move_of_a_host_atom_Å": 0.86, "the_cell's_moment_μB": 0, "highest_filled_orbital": {"eV": 3.31, "percent_on_the_guest": 35}, "lowest_empty_orbital": {"eV": 6.94, "percent_on_the_guest": 20}}}}}, "structure": {"host": {"relaxed_in": "r²SCAN", "relaxed_by": "our DFT code", "cell": {"a": 7.606, "c": 2.906}, "sites": [["Si", "6h", 0.1754, 0.406, 0.25], ["N", "2c", "1/3", "2/3", 0.25], ["N", "6h", 0.3303, 0.2991, 0.25]], "starting_structure": "a measured one from the Crystallography Open Database"}, "defect_in_r²SCAN": {"supercell_vectors_Å": [[3.803, -6.587, 5.812], [-7.606, 0.0, 5.812], [-3.803, -6.587, -5.812]], "the_16_nearest_atoms_from_the_guest_by_charge_Å": {"+1": [["N", 0.39, 1.99, 0.0], ["N", -0.79, -0.71, 1.73], ["N", -0.8, -0.7, -1.73], ["N", 1.89, -0.79, -0.01], ["N", -2.36, 1.61, 0.0], ["Si", 0.14, -0.08, 3.02], ["Si", 0.14, -0.06, -3.02], ["Si", -1.1, 2.84, 0.0], ["Si", -2.21, -1.66, 1.5], ["Si", -2.21, -1.66, -1.51], ["Si", 2.04, 2.45, -0.01], ["Si", 2.62, -1.22, 1.49], ["Si", 2.62, -1.23, -1.5], ["N", -2.06, -2.52, -0.01], ["N", 0.32, 1.63, 2.87], ["N", 0.34, 1.65, -2.86]], "0": [["N", 1.75, 1.26, 0.02], ["N", -1.0, 1.18, 1.56], ["N", -1.02, 1.2, -1.53], ["N", -2.47, -0.6, 0.01], ["Si", -2.49, 0.35, -1.51], ["Si", -2.48, 0.35, 1.52], ["Si", 2.44, 0.78, -1.45], ["Si", 2.45, 0.77, 1.48], ["N", 2.5, -0.99, -1.43], ["N", 2.51, -1.0, 1.48], ["N", 1.13, -2.97, 0.01], ["Si", -2.18, -2.34, 0.0], ["Si", 2.55, -1.95, 0.02], ["N", -1.29, -2.73, 1.45], ["N", -1.3, -2.73, -1.44], ["Si", -0.14, 1.84, -2.82]], "-1": [["N", 1.76, 1.23, 0.02], ["N", -1.0, 1.15, 1.58], ["N", -1.02, 1.17, -1.55], ["N", -2.46, -0.62, 0.01], ["Si", -2.47, 0.33, 1.53], ["Si", -2.48, 0.32, -1.52], ["Si", 2.44, 0.75, -1.45], ["Si", 2.45, 0.75, 1.48], ["N", 2.5, -1.01, -1.44], ["N", 2.51, -1.02, 1.48], ["N", 1.13, -3.0, 0.01], ["Si", -2.17, -2.36, 0.0], ["Si", 2.56, -1.98, 0.02], ["N", -1.28, -2.75, -1.44], ["N", -1.28, -2.75, 1.45], ["Si", -0.14, 1.83, -2.84]], "-2": [["N", 1.7, 1.38, 0.0], ["N", -1.12, 1.47, 1.54], ["N", -1.14, 1.49, -1.54], ["N", -2.51, -0.45, -0.01], ["Si", 2.36, 0.91, -1.46], ["Si", 2.37, 0.9, 1.46], ["Si", -2.49, 0.53, 1.5], ["Si", -2.49, 0.53, -1.52], ["N", 1.09, -2.82, 0.0], ["N", 2.52, -0.85, -1.45], ["N", 2.53, -0.86, 1.46], ["Si", 2.54, -1.81, 0.0], ["Si", -2.24, -2.19, -0.01], ["N", -1.35, -2.61, -1.45], ["N", -1.36, -2.62, 1.43], ["Si", -0.19, 1.99, 2.82]], "-3": [["N", 1.7, 1.44, -0.03], ["N", -1.09, 1.48, 1.48], ["N", -2.52, -0.43, 0.01], ["Si", -2.35, 0.57, -1.51], ["Si", 2.39, 0.96, 1.4], ["Si", -2.49, 0.55, 1.49], ["Si", 2.35, 0.98, -1.49], ["N", 1.15, -2.78, -0.06], ["N", 2.5, -0.79, -1.49], ["N", -1.52, 2.02, -1.77], ["Si", -2.21, -2.16, -0.02], ["N", 2.66, -0.77, 1.41], ["Si", 2.58, -1.74, -0.03], ["N", -1.32, -2.56, -1.47], ["N", -1.35, -2.63, 1.4], ["Si", -0.16, 2.03, 2.76]]}}}, "notes": {"on all the methods": ["Charges from +1 to −5 were calculated, in a supercell of 84 atoms whose images lie 9.6 Å apart. There, at one mean-value k-point, away from Γ, VASP relaxed 122 defect structures with PBEsol, and then, with r²SCAN, the best at each charge that the defect held. A relaxation stops, often at its first step in the second functional, once it is predicted to gain under 4 meV more in the first or 8 meV in the second (16 after its first step), and that gain is counted. One that runs out of steps may have up to 50 meV left. The size correction (after Kumagai and Oba) uses a static permittivity of 7.7 to 7.8 by axis. Of the structures in PBEsol, 76 began from random distortions, at charges of +1, 0, −1, −2, −3, −4 and −5. Where PBEsol left other forms near the best there, the lowest few were relaxed in r²SCAN too. Last, eleven in PBEsol began from the best structure of a nearby charge. That stage found no clearly lower state that is counted.", "Only the nearest neighbours are listed, so longer bonds may be left out.", "Every value leaves out spin–orbit coupling, which in r²SCAN hardly changes the host's gap.", "The host was relaxed with its symmetry kept. On a coarser k-mesh that both codes took, VASP's gap with the supercell's PAW files differs from our DFT code's in HSE06 by −0.003 eV (−0.1%), and in DD-RSH-CAM by +0.005 eV (+0.1%).", "DD-RSH-CAM's share of exact exchange comes from the electronic permittivity in r²SCAN, and wasn't made self-consistent. Fitted to the screening in the random-phase approximation on r²SCAN's bands, its inverse range is 1.46 Å⁻¹.", "The search can still miss a lower structure. In 91 settled defects of a random sample, twelve further random starting structures at each charge that they held lowered the least energy at some Fermi level by over 0.1 eV in 11, in r²SCAN's first supercell. The median of those falls was 0.4 eV (17% of the gap), and the largest 1.9 eV. Counting unstable charges too, 27 of 424 states fell by over 0.1 eV. This record's values include no such further random structures.", "To scale any error here, 0.1 eV is 1.7% of this crystal's gap in HSE06. The tests and other runs of ours that the methods' notes cite mostly used earlier builds of the programs."], "on r²SCAN": ["Aligned by the mean electrostatic potential, HSE06's valence-band top lies 0.69 eV below r²SCAN's, and its conduction-band bottom 0.10 eV above r²SCAN's, whose gap is 4.98 eV with the supercell's settings. Unless it is said below, a deep level stays put while those edges move, so its depth changes by that edge's shift.", "With r²SCAN, VASP also relaxed the states that are stable or nearly so in a larger supercell, of 168 atoms whose images lie 13.2 Å apart, and corrected them likewise. That changed their energies by −0.05 eV at +1, +0.02 eV at 0, +0.02 eV at −1, −0.01 eV at −2, +0.15 eV at −3 and +0.16 eV at −4. The results include those changes, while the structures and the relaxation that follows a capture are the first cell's. Any other charge takes the change of the nearest one that was repeated. Counting from the valence-band top, the first cell alone gave (+1/0) at 1.81 eV; (0/−1) at 1.92 eV; (−1/−2) at 4.87 eV; (−2/−3) at 5.09 eV. A still larger cell might move (−2/−3) by up to as much again, either way.", "At a charge of +1, it has 4 N at 2.03 Å, where Si had 4 N at 1.73 Å. At a charge of 0, with one unpaired electron and 71% of the atoms' spin on one N, it has 4 N at 2.15 to 2.54 Å, where Si had 4 N at 1.73 Å (of which 1 N is now 3.69 Å away), and lies 1.9 Å off the site. At a charge of −1, it has 4 N at 2.15 to 2.54 Å, where Si had 4 N at 1.73 Å (of which 1 N is now 3.65 Å away), and lies 1.9 Å off the site. At a charge of −2, with one unpaired electron and 64% of the atoms' spin on one Bi, it has 4 N at 2.19 to 2.55 Å, where Si had 4 N at 1.73 Å (of which 1 N is now 3.86 Å away), and lies 2.0 Å off the site. At a charge of −3, it has 3 N at 2.23 to 2.56 Å, where Si had 4 N at 1.73 Å (of which 2 N are now 3.09 to 3.92 Å away), and lies 2.1 Å off the site, and one N atom has moved 0.8 Å away from the defect's site.", "At a charge of −5 it or the atoms near it can rearrange, but the best such structure that was found misses being stable by 0.46 eV where it comes nearest: it has 2 N at 2.29 to 2.71 Å and 2 Si at 2.66 to 2.70 Å, where Si had 4 N at 1.73 Å (of which 3 N are now 3.12 to 4.04 Å away), and lies 2.2 Å off the site, and 2 N atoms have moved 0.8 Å away from the defect's site.", "At a charge of 0 the defect can capture an electron from the conduction-band bottom, which frees 3.85 eV. The atoms then move, by 1.1 amu^½ Å in mass-weighted distance, and give 0.92 eV to phonons, so the emission peaks at 2.93 eV. Of that relaxation, 0.24 eV is the correction for the cell's size, mostly for the ions' polarisation beyond it. The motion and its forces are only those within the cell. By the forces that set off that motion, the phonons' mean energy is 96 meV, and so the Huang–Rhys factor is 9.6. That makes the band 0.70 eV wide at half its height in the cold, and 0.72 eV at 300 K. The two states' parabolas cross 2.3 eV up, which is the classical barrier to capture without light. Any error in HSE06's gap passes into these energies. Stiff modes rule the phonons' mean energy, so the Huang–Rhys factor is a lower bound. The electron is taken from its band's edge, though by this method it first traps itself in this crystal, by perhaps 0.28 eV, which would lower the zero-phonon line by as much. In our tests of an earlier version of this method in GaN, emission peaks were 0.15 to 0.9 eV too low, or 4 to 26% of its gap.", "Spin–orbit coupling is left out, and could move a level in the 6p shell of Bi by half an eV or more, though hardly one in its 6s shell.", "N₂ is taken as no richer than at 1000 K and 1 bar, and all else is at 0 K.", "The supercell's shape and volume were held, and the strain around this Bi reaches its images, so the formation energies may be too high or too low.", "The size correction reaches 4.7 eV in the first supercell, so the energy at a charge of −3, −4 and −5 is less sure. The charge 0 is stable by only 0.02 eV, which is within this method's error, so it may not be stable at all. HSE06 often makes so wide a gap too narrow, by a few tenths of an eV or, in the widest, by over 2 eV, so levels may lie further from one edge or both than is given, and one just inside the true gap may be missed. The edges' error also passes into the formation energies of charged states, and of those with a shallow or localised carrier.", "The chemical potentials rest on energies at 0 K in r²SCAN, by our DFT code, of the elements, the host and any competing phases, each relaxed within its symmetry and searched for lower magnetic states in small cells. Those phases were picked from lists of known and predicted crystals by earlier calculations and learned potentials' estimates, so one may have been missed. Unmeasured cells that seem to be only the host with a little of the guest weren't counted.", "At a charge of −2 and −3 it has moved so far that it is really an interstitial beside a vacancy."], "on HSE06": ["Our DFT code then relaxed the perfect cell and seven of the defect's structures in HSE06, on the same lattice. The perfect cell's atoms hardly moved. The valence-band top and the gap of 5.77 eV are HSE06's by our DFT code for the crystal's own cell, whose atoms were relaxed likewise, but on a k-mesh and with its symmetry kept. That hardly changed the gap.", "At each structure's end our DFT code searched for a lower electronic state, with the net spin free. The atoms were held in that search, so it can miss a state that is lower only once they have moved. For the states that count it found none more than 0.03 eV lower.", "With r²SCAN, VASP also relaxed the states that are stable or nearly so in a larger supercell, of 168 atoms whose images lie 13.2 Å apart, and corrected them likewise. That changed their energies by −0.05 eV at +1, +0.02 eV at 0, +0.02 eV at −1, −0.01 eV at −2, +0.15 eV at −3 and +0.16 eV at −4. HSE06 wasn't run in that cell, and its energies at those charges are given the same changes. A still larger cell might move a level by up to as much again, either way. Any other charge takes the change of the nearest one that was repeated.", "As the Fermi level rises through the gap, the defect's charge goes from +1 to −1, then −2, then −3. (+1/−1) lies 1.99 eV above the valence-band top and 3.78 eV below the conduction-band bottom. It takes more than one electron at once (negative U), and there the charge 0 lies 0.24 eV higher. (−1/−2) lies 4.85 eV above the valence-band top and 0.91 eV below the conduction-band bottom. (−2/−3) lies 5.07 eV above the valence-band top and 0.70 eV below the conduction-band bottom.", "Counting from the valence-band top, the study from r²SCAN's energies, in the same gap, has (+1/0) at 1.87 eV; (0/−1) at 1.92 eV; (−1/−2) at 4.85 eV; (−2/−3) at 5.25 eV.", "At a charge of +1, it has 4 N at 2.01 Å, where Si had 4 N at 1.73 Å. At a charge of −1, it has 4 N at 2.13 to 2.54 Å, where Si had 4 N at 1.73 Å (of which 1 N is now 3.63 Å away), and lies 1.8 Å off the site. At a charge of −2, with one unpaired electron and 48% of the atoms' spin on one Bi, it has 4 N at 2.17 to 2.54 Å, where Si had 4 N at 1.73 Å (of which 1 N is now 3.84 Å away), and lies 2.0 Å off the site. At a charge of −3, it has 3 N at 2.21 to 2.56 Å, where Si had 4 N at 1.73 Å (of which 2 N are now 3.08 to 3.91 Å away), and lies 2.1 Å off the site, and one N atom has moved 0.8 Å away from the defect's site.", "At a charge of −5 it can rearrange, but the best such structure that was found misses being stable by 0.19 eV where it comes nearest: it has 2 N at 2.26 to 2.69 Å and 2 Si at 2.64 to 2.69 Å, where Si had 4 N at 1.73 Å (of which 3 N are now 3.12 to 4.02 Å away), and lies 2.2 Å off the site, and 2 N atoms have moved 0.8 Å away from the defect's site.", "The defect's own relaxation in HSE06 gained 0.05 eV at +1, 0.02 eV at 0, 0.02 eV at −1, 0.01 eV at −2, 0.01 eV at −3, 0.02 eV at −4 and 0.02 eV at −5.", "The following capture's numbers are only for information, and aren't settled, since one of its two states isn't counted as stable. At a charge of +1 the defect can capture an electron from the conduction-band bottom, which frees 3.53 eV. The atoms then rearrange, by 26.2 amu^½ Å in mass-weighted distance, and give 0.91 eV to phonons, so the emission peaks at 2.62 eV. Of that relaxation, 0.24 eV is the correction for the cell's size, mostly for the ions' polarisation beyond it. The motion and its forces are only those within the cell. An atom moves by 1.5 Å or more, even to the nearest copy of the final structure. Any error in HSE06's gap passes into these energies. So this capture's relaxation probably includes a step from one well to another, which one pair of parabolas doesn't describe, and no phonon energy, Huang–Rhys factor, barrier or width is given. This capture is at the level (+1/0), 2.23 eV above the valence-band top and 3.53 eV below the conduction-band bottom. That isn't among the levels above, since the state at a charge of 0 misses being stable by 0.24 eV where it comes nearest. In that state, with one unpaired electron and 68% of the atoms' spin on one N, it has 4 N at 2.13 to 2.54 Å, where Si had 4 N at 1.73 Å (of which 1 N is now 3.66 Å away), and lies 1.9 Å off the site.", "Spin–orbit coupling is left out, and could move a level in the 6p shell of Bi by half an eV or more, though hardly one in its 6s shell.", "The charge −2 is stable by only 0.11 eV, which is within this method's error, so it may not be stable at all. HSE06 often makes so wide a gap too narrow, by a few tenths of an eV or, in the widest, by over 2 eV, so levels may lie further from one edge or both than is given, and one just inside the true gap may be missed.", "At a charge of −2 and −3 it has moved so far that it is really an interstitial beside a vacancy."], "on DD-RSH-CAM": ["Our DFT code then relaxed the perfect cell and seven of the defect's structures in DD-RSH-CAM, on the same lattice. The perfect cell's atoms moved by up to 0.01 Å, which gained 0.00 eV, and the defect's structures were given the same moves beforehand. The valence-band top and the gap of 6.87 eV are DD-RSH-CAM's by our DFT code for the crystal's own cell, whose atoms were relaxed likewise, but on a k-mesh and with its symmetry kept. That hardly changed the gap. DD-RSH-CAM's share of exact exchange falls from 100% at short range to 25% at long range, which is the inverse of the crystal's electronic permittivity, and is half way between at 0.3 Å.", "At each structure's end our DFT code searched for a lower electronic state, with the net spin free. The atoms were held in that search, so it can miss a state that is lower only once they have moved. For the states that count it found none more than 0.03 eV lower.", "With r²SCAN, VASP also relaxed the states that are stable or nearly so in a larger supercell, of 168 atoms whose images lie 13.2 Å apart, and corrected them likewise. That changed their energies by −0.05 eV at +1, +0.02 eV at 0, +0.02 eV at −1, −0.01 eV at −2, +0.15 eV at −3 and +0.16 eV at −4. DD-RSH-CAM wasn't run in that cell, and its energies at those charges are given the same changes. A still larger cell might move a level by up to as much again, either way. Any other charge takes the change of the nearest one that was repeated.", "As the Fermi level rises through the gap, the defect's charge goes from +1 to −1, then −2, then −3, then −5. (+1/−1) lies 2.77 eV above the valence-band top and 4.10 eV below the conduction-band bottom. It takes more than one electron at once (negative U), and there the charge 0 lies 0.23 eV higher. (−1/−2) lies 5.57 eV above the valence-band top and 1.30 eV below the conduction-band bottom. (−2/−3) lies 5.84 eV above the valence-band top and 1.04 eV below the conduction-band bottom. (−3/−5) lies 6.60 eV above the valence-band top and 0.27 eV below the conduction-band bottom. It takes more than one electron at once, but there the charge −4 lies 0.08 eV higher, so near that a negative U isn't shown.", "Counting from the valence-band top, the study from r²SCAN's energies, in HSE06's gap of 5.8 eV, has (+1/0) at 1.87 eV; (0/−1) at 1.92 eV; (−1/−2) at 4.85 eV; (−2/−3) at 5.25 eV. That puts (+1/0) 3.90 eV, (0/−1) 3.85 eV, (−1/−2) 0.92 eV and (−2/−3) 0.52 eV below HSE06's conduction-band bottom.", "At a charge of +1, it has 4 N at 2.00 Å, where Si had 4 N at 1.73 Å. At a charge of −1, it has 4 N at 2.12 to 2.54 Å, where Si had 4 N at 1.73 Å (of which 1 N is now 3.63 Å away), and lies 1.8 Å off the site. At a charge of −2, with one unpaired electron and 48% of the atoms' spin on one Bi, it has 4 N at 2.15 to 2.54 Å, where Si had 4 N at 1.73 Å (of which 1 N is now 3.84 Å away), and lies 2.0 Å off the site. At a charge of −3, it has 3 N at 2.20 to 2.56 Å, where Si had 4 N at 1.73 Å (of which 2 N are now 3.09 to 3.92 Å away), and lies 2.1 Å off the site, and one N atom has moved 0.8 Å away from the defect's site. At a charge of −5, it has 2 N at 2.27 to 2.67 Å and 2 Si at 2.63 to 2.71 Å, where Si had 4 N at 1.73 Å (of which 3 N are now 3.13 to 4.03 Å away), and lies 2.1 Å off the site, and 2 N atoms have moved 0.8 to 0.9 Å away from the defect's site.", "The defect's own relaxation in DD-RSH-CAM gained 0.07 eV at +1, 0.04 eV at 0, 0.04 eV at −1, 0.03 eV at −2, 0.03 eV at −3, 0.05 eV at −4 and 0.05 eV at −5.", "The following capture's numbers are only for information, and aren't settled, since one of its two states isn't counted as stable. At a charge of +1 the defect can capture an electron from the conduction-band bottom, which frees 3.87 eV. The atoms then rearrange, by 25.8 amu^½ Å in mass-weighted distance, and give 0.90 eV to phonons, so the emission peaks at 2.97 eV. Of that relaxation, 0.24 eV is the correction for the cell's size, mostly for the ions' polarisation beyond it. The motion and its forces are only those within the cell. An atom moves by 1.5 Å or more, even to the nearest copy of the final structure. Any error in DD-RSH-CAM's gap passes into these energies. So this capture's relaxation probably includes a step from one well to another, which one pair of parabolas doesn't describe, and no phonon energy, Huang–Rhys factor, barrier or width is given. This capture is at the level (+1/0), 3.00 eV above the valence-band top and 3.87 eV below the conduction-band bottom. That isn't among the levels above, since the state at a charge of 0 misses being stable by 0.23 eV where it comes nearest. In that state, with one unpaired electron and 71% of the atoms' spin on one N, it has 4 N at 2.12 to 2.54 Å, where Si had 4 N at 1.73 Å (of which 1 N is now 3.67 Å away), and lies 1.8 Å off the site.", "Spin–orbit coupling is left out, and could move a level in the 6p shell of Bi by half an eV or more, though hardly one in its 6s shell. That near the conduction-band bottom, and at so high a charge, (−3/−5) may not lie in the gap at all, given the error of the correction for the cell's size. At a charge of −5 the correction for the cell's size is 5.6 eV. It takes the charge as a point, and hasn't been tested here at so high a charge, so what rests on that state is less sure than usual.", "In the study in r²SCAN, the last electron at a charge of −5 is bound hardly more deeply, if at all, than one that traps itself in the perfect crystal, which gains perhaps 0.28 eV with its self-interaction avoided. So it may belong or pass to the host, and that charge may not be stable.", "At a charge of −2, −3 and −5 it has moved so far that it is really an interstitial beside a vacancy."]}, "run_times": ["HSE06 single point, with a search for lower states, in our DFT code (84 atoms): 217 s on 8 vCPUs (AMD EPYC).", "HSE06 relaxation, with a search for lower states, in our DFT code (84 atoms): 79 s on 8 vCPUs (AMD EPYC).", "HSE06 band edges of the host in our DFT code (14 atoms): 9 s on 16 vCPUs (AMD EPYC).", "HSE06 relaxation of the host's own cell in our DFT code (14 atoms): 15 s on 8 vCPUs (AMD EPYC).", "HSE06 band edges of the host in our DFT code (14 atoms): 36 s on 8 vCPUs (Intel Xeon).", "HSE06 relaxation, with a search for lower states, in our DFT code, 4 runs (84 atoms): 13 to 26 s each on one H200.", "HSE06 relaxation, with a search for lower states, in our DFT code, 3 runs (84 atoms): 15 to 18 s each on one H100.", "DD-RSH-CAM single point, with a search for lower states, in our DFT code (84 atoms): 264 s on 8 vCPUs (AMD EPYC).", "DD-RSH-CAM relaxation, with a search for lower states, in our DFT code (84 atoms): 142 s on 8 vCPUs (AMD EPYC).", "DD-RSH-CAM band edges of the host in our DFT code (14 atoms): 12 s on 16 vCPUs (AMD EPYC).", "DD-RSH-CAM relaxation of the host's own cell in our DFT code (14 atoms): 55 s on 8 vCPUs (Intel Xeon).", "DD-RSH-CAM band edges of the host in our DFT code (14 atoms): 49 s on 8 vCPUs (Intel Xeon).", "DD-RSH-CAM relaxation, with a search for lower states, in our DFT code, 5 runs (84 atoms): 22 to 36 s each on one H200.", "DD-RSH-CAM relaxation, with a search for lower states, in our DFT code, 2 runs (84 atoms): 26 to 32 s each on one H100.", "HSE06 single point, with a search for lower states, in our DFT code (84 atoms): 15 s on one H200.", "DD-RSH-CAM single point, with a search for lower states, in our DFT code (84 atoms): 26 s on one H200.", "HSE06 single point of a reference in our DFT code, 2 runs (2 atoms): 13 to 55 s each on 8 vCPUs (AMD EPYC, Intel Xeon).", "r²SCAN single point, with a search for lower states, in our DFT code, 6 runs (84 atoms): 31 to 103 s each on 8 vCPUs (AMD EPYC, Intel Xeon).", "r²SCAN single point of a reference in our DFT code, 2 runs (2 atoms): 3 to 7 s each on 8 vCPUs (AMD EPYC).", "G₀W₀ of the host in our DFT code (14 atoms): 8 s on 16 vCPUs (AMD EPYC).", "G₀W₀ of a doped supercell in our DFT code, 3 runs (84 atoms): 34 to 73 s each on 16 vCPUs (AMD EPYC)."]}